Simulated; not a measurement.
{"formula": "TlMn2InCl6", "space_group": "C2/c", "property": "magnetic ground state among collinear orders", "method": {"name": "r²SCAN+U+rVV10 (U = 1.7 eV on Mn)", "program": "dft", "known_error": "On oxides and halides with a U in our tests, it told rightly whether a magnet has a net moment or is an antiferromagnet in 158 of 184, missed measured ordered moments by 0.3 μB on average, and gave an order to 10 of 11 that really have none. Its competing phases and elements may have used any of our builds. Put on one zero, their energies agreed within 0.13 meV per atom in nine of ten, but about one magnetic run in fifty ended in another state."}, "notes": ["The moments are spins alone, and a site's is that within a sphere whose radius is about 0.4 of its atom's shortest bond.", "A label such as Cl2 counts that element's sites, in the structure's order.", "The values with spin–orbit coupling rest on a further run, with no atom moved and the spins started along c. All the others leave it out.", "In our tests on five chlorides and bromides, the gap in r²SCAN with a U was up to 1.5 eV too narrow."], "caution": "Some of these results are doubtful; see the notes after them.", "structure": {"cell": {"a": 14.502, "b": 11.121, "c": 7.274, "beta": 103.35}, "sites": [["Tl", "4e", 0, 0.1795, 0.25], ["Mn", "8f", 0.2032, 0.114, 0.748], ["In", "4e", 0, 0.5469, 0.25], ["Cl", "8f", 0.1382, 0.3565, 0.1046], ["Cl", "8f", 0.1368, 0.294, 0.608], ["Cl", "8f", 0.1378, 0.0324, 0.0027]], "relaxed_in": "r²SCAN+U+rVV10 (U = 1.7 eV on Mn)", "starting_structure": "a calculated one from the Alexandria database"}, "values": {"magnetic_order": "antiferromagnetic", "kind_of_order_is_decided_in_this_method": true, "net_moment_μB_per_formula_unit": 0.0, "site_moments_μB": {"Mn": [4.31, -4.31], "Cl2": [0.03, -0.03]}, "with_spin_orbit": {"sizes_of_spin_moments_μB": {"Mn": 4.31}}, "without_it_on_the_same_k_points": {"sizes_of_spin_moments_μB": {"Mn": 4.31}}, "list_of_orders": [{"order": "spins opposed in all of the Mn–Mn pairs at 4.44 Å, all at 4.71 Å and all at 5.90 Å", "energy_meV_per_magnetic_atom": -14.4}, {"order": "spins opposed in all of the Mn–Mn pairs at 4.44 Å, none at 4.71 Å and all at 5.90 Å", "energy_meV_per_magnetic_atom": -14.2}, {"order": "the ground state's order (spins opposed in all of the Mn–Mn pairs at 4.44 Å, all at 4.71 Å and none at 5.90 Å)", "energy_meV_per_magnetic_atom": -14.2}, {"order": "spins opposed in all of the Mn–Mn pairs at 4.44 Å, none at 4.71 Å and none at 5.90 Å", "energy_meV_per_magnetic_atom": -14.1}, {"order": "parallel spins", "energy_meV_per_magnetic_atom": 0}]}, "ground_state": {"method": "r²SCAN+U+rVV10", "program": "dft", "energy_above_hull_meV_per_atom": 100}, "notes_on_the_results": {"notes": ["By their coarse meshes of k-points, the list's energies can be several meV off.", "The crystal's relaxation moved far from the starting structure.", "Spins are opposed in all of the Mn–Mn pairs at 4.43 Å and in all at 4.70 Å. The spins form alternating (001) layers, 3.5 Å apart.", "This is the lowest state found from 15 collinear starts. The list's distances and energies, per Mn, are from rougher runs with fewer k-points, on the structure relaxed from parallel spins. With the two compared states relaxed and with the full k-points, this state lies 14.6 meV per Mn below parallel spins. The order that is lowest in the list has no final run to set against this one, so the pattern of the opposed spins is in doubt. The list leaves out further states, from −7.3 up."]}}